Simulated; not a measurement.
{"what": "Modifying a surface, as before an etch: OH replaced by Cl, on hydroxylated wurtzite ZnO(0001), with 5.6 bridging OH per nm²", "coverage": "4 exchanges in the cell, which is 3.7 per nm², or 1/3 for each (1×1) cell of the unreconstructed face", "series": "The coverage changes, through 1, 2, 4 and 6 in the cell.", "method": "Plane-wave PAW DFT in our DFT code, with a smooth cutoff centred on 570 eV, a Γ-centred 2×2 mesh, a dipole correction, and Gaussian smearing of 0.02 eV, extrapolated to zero. Slabs and gases were relaxed in r²SCAN+rVV10. RPBE, rev-vdW-DF2 and HSE06 are single points on the r²SCAN+rVV10 structures and lattice, and of those only rev-vdW-DF2 has dispersion. The cell keeps the untreated lattice, so a modified layer can be strained. Energies have no zero-point, thermal or spin–orbit terms, and none is a barrier. Each slab's energy had a search for lower electronic states, spin-polarised ones included (a lighter one in HSE06). Each gas is the lowest of a few shapes, in each functional's own lowest spin, which needn't be the measured ground state.", "starting_surface": "Zn₄₈H₁₂O₅₄, over 108.1 Å². The slab was cut from the bulk crystal, with 4 bilayers, of which the lowest 2 are held. It has one OH for every two top Zn, at places that were sought with the learned potential PET-MAD and ranked in r²SCAN+rVV10. Its back has H on half of the O, which fills its bands. The slab is undoped, so the field of the crystal's spontaneous polarisation isn't screened by carriers.", "search": "Basin hopping with short anneals, on the learned potentials PET-MAD-XS and PET-MAD-S (1.6), which have no spin, tried 8,338 structures, with the added atoms on the surface, in its bonds and beneath it. The lowest structures at a lower coverage (repeated at other sites) and with other added elements were also tried here, first on a learned potential. The surface's own atoms could move, but none was added or lost beyond the exchange, which fixes only the net composition. A structure didn't count if a molecule had come off (but for a hydride that hydrogen bonds hold), if two like added atoms had bonded, if one lay among the held atoms, or if it stood over 6 Å above the starting top. DFT calculated 16 of them and relaxed 16, with PET-MAD-S choosing the optimiser's steps. The lowest in this cell needn't be the real surface's form, nor one that it can reach.", "known_errors": "This surface's values haven't been checked against measurements. On elemental metals, r²SCAN+rVV10 overbound 14 measured adatoms by a mean 12% of their bonds (0.41 eV), and RPBE erred by 5%. Against nine measured enthalpies of reactions among main-group gases, the bare electronic energies were off by a mean 2% (0.16 eV) in r²SCAN+rVV10, 8% in RPBE, 5% in rev-vdW-DF2 and 2% in HSE06. Against four of tungsten's fluorides, which also lack spin–orbit coupling, r²SCAN+rVV10 overbound by a mean 7% (0.9 eV). Removal energies haven't been checked against measurements, and aren't etch rates. They can jump by several eV between coverages, with how well the hole heals. Of about 1,600 whose remaining atoms another calculation also reached, a fifth were over 10% lower with the rest in its lowest known form. RPBE's removal energies can be far below the others'. In one test each on Si, TiN and HfO₂, relaxing the slabs in RPBE at its own volume raised them by 1, 5 and 19% (up to 0.65 eV), which closed under a fifth of that difference. A second search, twice as hard and from another seed, ended over 0.05 eV a cell above or below the first in 3 of 78 plain overlayers, and in 33 of 76 rebuilt layers. Those 33 differed by a median 3% of the mean reaction energy (0.04 eV), and four by over 10%. On the same structures and one k-point, VASP differed from our DFT code by a mean 0.7% in both 173 reaction energies (0.01 eV) and 100 removal energies (0.03 eV).", "lowest_structure_in_r²SCAN+rVV10": "The added atoms lie on the surface, and break none of its back bonds.", "reaction_energies_eV (negative is downhill)": [{"reaction": "OH(surface) + HCl(g) → Cl(surface) + H₂O(g)", "mean_from_the_starting_surface": {"r²SCAN+rVV10": -1.06, "RPBE": -0.99, "rev-vdW-DF2": -1.01, "HSE06": -1.08}, "methods_on_its_sign": "they agree", "mean_from_2_to_4_in_the_cell": {"r²SCAN+rVV10": -0.97, "RPBE": -0.91, "rev-vdW-DF2": -0.93, "HSE06": -0.98}}, {"reaction": "OH(surface) + 1/2 Cl₂(g) → Cl(surface) + 1/2 O₂(g) + 1/2 H₂(g)", "mean_from_the_starting_surface": {"r²SCAN+rVV10": 0.47, "RPBE": 0.46, "rev-vdW-DF2": 0.56, "HSE06": 0.56}, "methods_on_its_sign": "they agree"}], "taking_off_an_atom": {"about": "The energy to take one atom of the surface into the gas, alone or with ligands from within 5 Å. PET-MAD-S ranked up to 12 unlike atoms that have enough within that reach, mostly with only their own and the nearest others, and DFT relaxed what the easiest of those left behind. That had no further search, so each value is an upper bound on its reaction's energy in this cell. A lone atom was taken from a modified site. Bonds and moves are net changes, since a like atom can drop into the hole. Only these products were tried.", "from_this_surface": [{"leaves_as": "ZnCl₂(g)", "its_unpaired_electrons_in_r²SCAN+rVV10": 0, "energy_eV": {"r²SCAN+rVV10": 4.12, "RPBE": 2.34, "rev-vdW-DF2": 3.56, "HSE06": 3.19}, "methods_on_the_sign": "they agree", "bonds_cut": {"Zn–O": 3, "Zn–Cl": 4}, "its_ligands": "It had 1 of its 2 ligands, and took 1 from other atoms.", "atoms_tried": 7, "largest_move_of_the_rest_Å": 0.36}]}, "the_modified_layer": {"about": "All in r²SCAN+rVV10, as means over each group. For the surface's own atoms, two numbers are the values before and after the modification. Bonds are judged by distance. A back bond joins two of the starting surface's atoms, other than H and terminal groups, and counts as broken once it's 25% longer or another atom has gone into it. ICOHP (more negative for a stronger covalent bond, and not a bond energy) and the bond order ICOBI come from our DFT code's own, still provisional projection, and compare only between bonds of the same elements. Bader's charges are left out where their basins are in doubt. Löwdin's depend on the projection, and show only trends.", "added_atoms": [{"atoms": "3 Cl, bonded to 2 Zn", "height_over_those_Å": 1.87, "Bader_charge_e": -0.66, "Löwdin_charge_e": -0.62, "Cl–Zn": {"length_Å": 2.434, "ICOHP_eV": -1.37, "ICOBI": 0.22}}, {"atoms": "1 Cl, bonded to 3 Zn", "height_over_those_Å": 1.81, "Bader_charge_e": -0.66, "Löwdin_charge_e": -0.62, "Cl–Zn": {"length_Å": 2.59, "range_Å": [2.34, 2.72], "ICOHP_eV": -1.03, "ICOBI": 0.16}}], "lowest_and_highest_added_atom_over_the_starting_top_Å": [-0.43, -0.36], "mean_distance_to_the_nearest_like_added_atom_Å": {"Cl": 4.88}, "the_surface's_atoms": [{"atoms": "9 Zn, bonded to 1 Cl of the added atoms", "rise_Å": 0.01, "Bader_charge_e": [1.3, 1.28], "change_of_Löwdin_charge_e": -0.02, "back_bonds_an_atom": {"before": 4.3, "kept": 3.2, "lost_in_the_exchange": 1.1}, "kept_back_bonds": {"to": "O", "length_Å": [1.98, 1.979], "ICOHP_eV": [-1.98, -1.97], "ICOBI": [0.257, 0.256]}}], "broken_back_bonds_in_the_cell": 0}, "levels_eV": {"about": "The edges are the highest filled and lowest empty levels on the mesh, from the vacuum over the top face. The whole slab's are often states of its untreated back, so the upper half's take only levels with a third or more of their weight above about the starting slab's middle, and can jump by 1 eV or more as a level crosses that share. They are a thin slab's, which may be surface states, and aren't the bulk's ionisation energy or electron affinity.", "edges": {"r²SCAN+rVV10": {"before": {"whole_slab": [-4.23, -2.66], "upper_half": [-4.23, -2.66]}, "after": {"whole_slab": [-6.59, -4.88], "upper_half": [-6.59, -4.88]}}, "HSE06": {"before": {"whole_slab": [-5.0, -2.15], "upper_half": [-5.0, -2.15]}, "after": {"whole_slab": [-7.48, -4.48], "upper_half": [-7.48, -4.48]}}}, "rise_of_the_vacuum_level_over_the_held_atoms'_potential": {"r²SCAN+rVV10": 2.34, "RPBE": 2.25, "rev-vdW-DF2": 2.21, "HSE06": 2.46}}, "other_structures": {"others_that_r²SCAN+rVV10_relaxed_to_within_0.01_to_0.2_eV_a_cell": 7, "some_with_other_sites_or_bonds (which needn't be the next lowest)": [{"r²SCAN+rVV10_energy_above_this_one_eV_a_cell": 0.05, "added_atoms": "3 Cl bonded to 2 Zn; 1 Cl bonded to 3 Zn. Broken bonds of the surface's own: 4. New ones: 4."}]}, "structure": {"about": "Relaxed in r²SCAN+rVV10, in Cartesian Å, and without its 78 deepest atoms.", "cell": [[11.174, 0.0, 0.0], [-5.587, 9.677, 0.0], [0.0, 0.0, 31.0]], "added": ["Cl 2.42 4.80 13.30", "Cl -0.35 9.28 13.23", "Cl 10.83 0.33 13.23", "Cl -2.41 4.80 13.23"], "others": ["H 5.39 3.06 13.65", "H 5.39 6.54 13.65", "O 5.44 3.13 12.69", "O 5.44 6.47 12.69", "Zn 6.31 4.80 11.64", "Zn 3.71 3.21 11.52", "Zn 3.71 6.40 11.52", "Zn 6.30 7.89 11.48", "Zn 6.30 1.71 11.48", "Zn 1.04 4.80 11.42", "Zn 0.78 1.46 11.40", "Zn 0.78 8.14 11.40", "Zn -1.89 9.54 11.36", "Zn 9.28 0.07 11.36", "Zn 9.21 3.34 11.34", "Zn -1.96 6.26 11.34", "O 7.37 0.10 10.93", "O -3.80 9.50 10.92", "O 1.81 6.57 10.88", "O 1.81 3.04 10.88", "O 7.36 3.24 10.79", "O 7.36 6.36 10.79", "O -0.78 4.80 10.72", "O 10.11 1.73 10.72", "O -1.06 7.88 10.72", "O 4.47 8.09 10.72", "O 4.47 1.51 10.72", "O 4.50 4.80 10.68"]}, "run_times": ["r²SCAN+rVV10 relaxation of the starting surface in our DFT code, with other functionals' single points (114 atoms): 723 s on 16 vCPUs (AMD EPYC).", "r²SCAN+rVV10 relaxations of a gas in our DFT code, with other functionals' single points, 6 runs (2 to 3 atoms): 29 to 800 s each on 8 vCPUs (AMD EPYC).", "r²SCAN+rVV10 relaxations with the treatment undone, in our DFT code (114 atoms): 227 s on 16 vCPUs (AMD EPYC).", "HSE06 single points in our DFT code, from r²SCAN+rVV10's states, 2 runs (110 to 114 atoms): 49 to 54 s each on one H200.", "basin hopping on the learned potentials PET-MAD-XS and PET-MAD-S (1.6), 2 runs (110 atoms): 1,407 to 2,643 s each on 16 vCPUs (AMD EPYC).", "r²SCAN+rVV10 relaxations of a coverage's candidates in our DFT code, with other functionals' single points (110 atoms): 1,873 s on 16 vCPUs (AMD EPYC).", "relaxations with a learned potential, and not DFT, 2 runs (110 atoms): 1 to 2 s each on one shared H100.", "r²SCAN+rVV10 relaxations of the surfaces that products leave behind, in our DFT code, with other functionals' single points (107 atoms): 1,231 s on 16 vCPUs (Intel Xeon)."]}